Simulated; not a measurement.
{"formula": "CuBr", "space_group": "F-43m", "property": "relaxed structure and ground state", "method": {"name": "PBEsol", "program": "dft", "in_general": "The crystal is relaxed with density functional theory in a plane-wave PAW code, using PBEsol, a GGA functional, with spin. DFT starts from a learned potential's guess (PET-MAD or PET-OMat) where that lies near the starting structure, and from the starting structure too where the guess goes far. A few collinear magnetic orders are tried wherever a moment survives, and the relaxation keeps the starting symmetry unless such an order lowers it. All this is at 0 K, for perfectly ordered crystals, without zero-point energy, spin–orbit coupling, a Hubbard U or long-range dispersion forces."}, "structure": {"cell": {"a": 5.585}, "sites": [["Cu", "4a", 0, 0, 0], ["Br", "4c", 0.25, 0.25, 0.25]], "relaxed_in": "PBEsol", "starting_structure": "a measured one from the Crystallography Open Database", "before_relaxation": {"space_group": "F-43m", "cell": {"a": 5.695}, "sites": [["Cu", "4a", 0, 0, 0], ["Br", "4c", 0.25, 0.25, 0.25]]}}, "values": {"volume_Å3_per_atom": 21.78, "density_g_per_cm3": 5.47, "formation_energy_eV_per_atom": -0.208, "band_gap_eV": 0.43, "least_direct_gap_eV": 0.43, "magnetic_order": "none"}, "measured": ["Measured at an unlisted temperature: a = 5.695 Å (Hull and Keen, Physical Review B, 1994; COD 9013929). The relaxed volume is 5.7% smaller."], "notes_on_the_results": {"notes": ["Relaxed CuBr: space group F-43m, 2 atoms in the primitive cell, 21.78 Å³ per atom, 5.47 g/cm³", "Neighbours: Cu has 4 Br at 2.42 Å [CuBr₄ tetrahedron]. Br has 4 Cu at 2.42 Å. The shortest Cu–Cu distance is 3.95 Å.", "Formation energy: −0.208 eV per atom, from fcc Cu (space group Fm-3m) and solid Br₂ (space group Cmce).", "Magnetism: no moments. No lower state came from starting with parallel or opposed spins.", "Band gap (PBEsol): 0.43 eV, direct, at Γ."]}, "run_times": {"this_calculation": ["PBEsol single point, 6 runs: from 1 s (2 atoms, 8×8×8 k-mesh, light settings) to 4 s (4 atoms, 256 k-points, spin-polarised, light settings) on 4 vCPUs, summing to 12 s.", "PBEsol relaxation (2 atoms, 432 k-points, 5 steps): 5 s on 4 vCPUs (Intel Xeon).", "PBEsol single point with band energies, 2 runs (2 atoms, 8×8×8 k-mesh): 2 s (bands at 108 k-points) and 6 s (bands at 2 k-points) on 4 vCPUs (Intel Xeon).", "Together these used 1.7 vCPU-minutes."]}}